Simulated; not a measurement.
{"compound": "Co(tmeda)(C3H9SSi)2", "formula": "C12H34CoN2S2Si2", "g_per_mol": 385.6, "ligands_with_charges_guessed_from_their_bond_lengths": {"tmeda": "CN(C)CCN(C)C, bound by 2 N", "C3H9SSi": "C[Si](C)(C)[S-], bound by 1 S"}, "crystal": "The start is a measured structure (at 150 K, Chhatra B. Khadka et al., 2010, doi:10.1021/ic902346u; COD 4316319). As it's used here, it's in C2/c and is made of molecules, with 6 C12H34CoN2S2Si2 in a primitive cell.", "method": "Plane-wave PAW DFT in VASP 6.6.1, at 520 eV, without spin–orbit coupling. rev-vdW-DF2 relaxed the crystal, with its cell and in its starting symmetry unless a mode at Γ proved clearly unstable, and the free molecule. r²SCAN-D4, r²SCAN+rVV10 and, in all but the dearest crystals, PBE0-D4 are single points on those structures. The compound is taken to stay this crystal and to evaporate whole: melting, other crystal forms, the loss of a ligand and decomposition weren't calculated, so a value doesn't show that it can be sublimed. Each molecule is in a cube that keeps it over 9 Å from its images, with a dipole correction. The crystal's k-mesh is 2×1×1 for its energies, in a primitive cell of 14.1×14.3×18.3 Å, and repeats over at least 10.5 Å for its relaxation. PBE0's exact exchange is cut off at 7 Å in both phases. No larger or smaller molecule was tried in the vapour. Its vibrations weren't calculated, so it has no vapour pressure, and the crystal's stability is untested.", "known_errors": ["In a check against measurements, rev-vdW-DF2 met our marks for enthalpies and temperatures, but missed our mark for changes between like compounds. They're mostly halides, carbonyls, cyclopentadienyls and β-diketonates, with no amide or alkoxide. Some vibrations, single points and gases' shapes were redone after its first scores.", "On 69 measured crystals the enthalpy's mean error was 13% in rev-vdW-DF2, 13% in r²SCAN-D4, 19% in r²SCAN+rVV10 and 11% in PBE0-D4, with biases of +8%, +3%, +17% and +3%. Part of that is the measurements', as two of one compound differ by 13% on average, in the 39 that have several. In rev-vdW-DF2 the change between 92 like pairs was off by 14 kJ/mol (81% of its mean size), with the right sign in 40 of the 53 changes of 10 kJ/mol or more.", "On 29, the kelvins at which a measured pressure is reached were off by 8%, 12%, 8% and 12%, in that order of methods, and the pressures by a mean 1.0, 1.6, 1.0 and 1.7 powers of ten. For the 16 metal-organics, hypothetical packings included, log10 of the calculated pressure over the measured one averaged +1.2, +1.9, +0.1 and +2.4, and 9 M(acac)3's entropies of sublimation were 12 to 20% too high, which r²SCAN+rVV10's high enthalpies offset.", "Hypothetical packings were off by 24% in 25 enthalpies and 15% in 6 temperatures, in rev-vdW-DF2. The worst temperature, ZrBr4's, was off by -44%.", "A second DFT program, our DFT code, repeated 44 early crystals' static energies on the same structures. It differed by a mean 1.5% in r²SCAN+rVV10, but was always lower in rev-vdW-DF2: by 4 to 7% for compounds with carbon, and by up to 18% for halides.", "In small crystals, 680 eV (six tested) or finer grids (five) moved the static energies by 0.6% at most. Another 3 Å on the least vacuum and the mesh's least repeat (eleven) moved them by up to 0.3%, or 2% in SbI3. A larger cell for the vibrations moved six crystals' entropies by up to 1.6%, and their lowest optical modes by up to 7%, but in 39 whose first cell had forces of over 0.04 eV/Å it moved the entropy by up to 6%, and in 17 of those a low mode by 10 to 58%. ", "For a random 30 early molecules of over 35 atoms, a longer search of the gas's shapes, from another seed, gained at most 0.6 kJ/mol (0.3% of the static energy). "], "spin": {"net_unpaired_electrons": "3", "about": "The lowest that was found in r²SCAN, for the molecule in its starting shape. It's held in both phases, with the crystal's molecules parallel.", "others_in_kJ_per_mol_above_it": {"1": 67, "5": 379}}, "sublimation": [{"change": "Co(tmeda)(C3H9SSi)2, crystal → Co(tmeda)(C3H9SSi)2, gas", "static_energy_kJ_per_mol": {"rev-vdW-DF2": 140.6, "r²SCAN-D4": 128.2, "r²SCAN+rVV10": 143.1, "PBE0-D4": 129.4, "range": "14.9 kJ/mol, 11% of their mean size"}, "enthalpy_at_298_K_kJ_per_mol_guessed_as_2RT_less": {"rev-vdW-DF2": 135.7, "r²SCAN-D4": 123.2, "r²SCAN+rVV10": 138.1, "PBE0-D4": 124.4, "range": "14.9 kJ/mol, 11% of their mean size"}}], "parts_of_the_first_static_energy_kJ_per_mol": {"parting_the_rigid_molecules_in_rev-vdW-DF2": 148.7, "their_relaxing_in_the_gas_in_rev-vdW-DF2": -8.1, "the_D4_term_of_r²SCAN-D4": 76.5, "the_D4_term_of_PBE0-D4": 122.5}, "in_rev-vdW-DF2": {"mean_bonds_Å": {"measured": {"Co–S": 2.26, "Co–N": 2.116}, "relaxed_crystal": {"Co–S": 2.223, "Co–N": 2.113}, "gas": {"Co–S": 2.203, "Co–N": 2.14}}, "crystal": {"density_g_per_cm3": 1.242, "short_contacts_between_molecules_Å": {"S···H": 2.85, "H···H": 2.17, "S···C": 3.52}, "space_group": "C2/c", "hall_symbol": "-C 2yc", "cell_Å_and_degrees": [24.823, 14.129, 18.327, 90.0, 105.655, 90.0], "fractional_sites": "Co 0.7421 0.8648 0.8430; Co 0.5000 0.4622 0.7500; S 0.6712 0.8088 0.8838; S 0.7281 0.9455 0.7351; S 0.9646 0.8871 0.8320; Si 0.6107 0.9210 0.8615; Si 0.6867 0.8555 0.6429; Si 0.5235 0.2911 0.9007; N 0.8060 0.7611 0.8594; N 0.8000 0.9482 0.9225; N 0.5574 0.5710 0.7959; C 0.7883 0.6685 0.8824; C 0.8240 0.7485 0.7892; C 0.7920 0.9375 0.9991; C 0.7988 0.0497 0.9035; C 0.8529 0.7997 0.9213; C 0.8540 0.9070 0.9176; C 0.5744 0.9312 0.7574; C 0.5582 0.8940 0.9166; C 0.6439 0.0409 0.8867; C 0.6575 0.7473 0.6787; C 0.6267 0.9206 0.5766; C 0.7363 0.8185 0.5860; C 0.6138 0.5560 0.7852; C 0.5623 0.5814 0.8777; C 0.5314 0.6576 0.7549; C 0.5252 0.3133 0.0029; C 0.5964 0.3042 0.8889; C 0.9989 0.6658 0.8760; H 0.8227 0.6165 0.8906; H 0.7525 0.6415 0.8378; H 0.7765 0.6769 0.9356; H 0.8587 0.6967 0.7987; H 0.8378 0.8162 0.7711; H 0.7885 0.7217 0.7442; H 0.8230 0.9805 0.0407; H 0.7962 0.8632 0.0172; H 0.7496 0.9616 0.9979; H 0.8339 0.0873 0.9433; H 0.7593 0.0811 0.9076; H 0.8023 0.0580 0.8454; H 0.8470 0.7753 0.9758; H 0.8933 0.7711 0.9167; H 0.8895 0.9355 0.9628; H 0.8608 0.9296 0.8632; H 0.5451 0.9915 0.7476; H 0.5507 0.8678 0.7322; H 0.6064 0.9460 0.7275; H 0.5245 0.9474 0.9056; H 0.5780 0.8921 0.9781; H 0.5384 0.8244 0.9000; H 0.6110 0.0953 0.8784; H 0.6695 0.0568 0.8475; H 0.6703 0.0465 0.9454; H 0.6332 0.7040 0.6310; H 0.6302 0.7682 0.7142; H 0.6909 0.7026 0.7141; H 0.6073 0.8759 0.5270; H 0.6409 0.9861 0.5550; H 0.5939 0.9396 0.6043; H 0.7142 0.7765 0.5361; H 0.7715 0.7758 0.6195; H 0.7544 0.8811 0.5653; H 0.6417 0.6161 0.8090; H 0.6104 0.5494 0.7244; H 0.6315 0.4899 0.8134; H 0.5897 0.6424 0.9010; H 0.5800 0.5161 0.9069; H 0.5209 0.5913 0.8873; H 0.5509 0.7217 0.7856; H 0.5406 0.6581 0.6993; H 0.5523 0.2618 0.0411; H 0.5404 0.3854 0.0209; H 0.9828 0.8063 0.0104; H 0.6248 0.2512 0.9235; H 0.6141 0.3747 0.9071; H 0.5962 0.2946 0.8291; H 0.9999 0.6480 0.8178; H 0.9556 0.6558 0.8794; H 0.5255 0.1146 0.9152"}, "gas": {"Co(tmeda)(C3H9SSi)2": {"search": "The learned potential OrbMol-v2 relaxed 32 shaken starts, with any groups turned, and no other isomer tried. DFT relaxed the shape that it has in the crystal's start, and the potential's lowest. They ended within 0.3 kJ/mol.", "ligand_atoms_at_bonding_distance": "Co has 2 N and 2 S", "dipole_D_in_r²SCAN": 7.18, "structure_Å": "Co -0.497 -0.409 -0.014; S 1.303 -1.504 -0.662; S -0.577 1.764 0.330; Si 2.206 -0.326 -2.203; Si 0.703 2.365 1.939; N -1.351 -1.604 1.546; N -2.272 -0.853 -1.120; C -0.403 -2.599 2.085; C -1.830 -0.743 2.647; C -2.005 -1.900 -2.130; C -2.850 0.329 -1.791; C -2.489 -2.288 0.884; C -3.202 -1.348 -0.077; C 3.120 1.136 -1.449; C 3.426 -1.425 -3.129; C 0.948 0.362 -3.431; C 1.873 0.990 2.484; C 1.718 3.852 1.385; C -0.344 2.903 3.417; H -0.892 -3.237 2.849; H 0.448 -2.076 2.540; H -0.021 -3.224 1.267; H -2.370 -1.346 3.405; H -2.486 0.047 2.261; H -0.968 -0.257 3.118; H -2.948 -2.215 -2.619; H -1.516 -2.767 -1.669; H -1.316 -1.498 -2.882; H -3.810 0.072 -2.282; H -2.145 0.692 -2.550; H -3.008 1.127 -1.054; H -2.086 -3.154 0.340; H -3.206 -2.677 1.636; H -4.071 -1.863 -0.537; H -3.588 -0.470 0.463; H 2.401 1.805 -0.954; H 3.651 1.712 -2.226; H 3.858 0.805 -0.700; H 2.911 -2.274 -3.605; H 4.182 -1.835 -2.441; H 3.950 -0.856 -3.914; H 1.461 0.970 -4.197; H 0.225 1.014 -2.915; H 0.401 -0.438 -3.953; H 1.338 0.178 3.001; H 2.626 1.391 3.184; H 2.394 0.544 1.623; H 1.061 4.658 1.023; H 2.407 3.587 0.568; H 2.317 4.247 2.222; H 0.299 3.258 4.240; H -0.966 2.081 3.803; H -1.019 3.726 3.132"}}}, "run_times": ["r²SCAN single point on a molecule, to choose its spin, in VASP, 3 runs (53 atoms): 108 to 184 s each on 16 vCPUs (AMD EPYC, Intel Xeon).", "rev-vdW-DF2 relaxation of a crystal and its cell in VASP (318 atoms): 3,975 s on 32 vCPUs (AMD EPYC).", "single points on a crystal, up to r²SCAN+rVV10, in VASP (318 atoms): 4,313 s on 32 vCPUs (Intel Xeon).", "single points on a crystal, up to PBE0, in VASP (318 atoms): 25,210 s on 32 vCPUs (AMD EPYC).", "rev-vdW-DF2 single point on a molecule in its crystal's shape, in VASP, 2 runs (53 atoms): 1,886 to 2,896 s each on 16 vCPUs (AMD EPYC).", "a search of a molecule's shapes, with the learned potential OrbMol-v2 (53 atoms): 175 s on 8 vCPUs (AMD EPYC).", "rev-vdW-DF2 relaxation of a molecule in VASP, 2 runs (53 atoms): 810 to 1,045 s each on 16 vCPUs (AMD EPYC).", "single points on a molecule, up to r²SCAN+rVV10, in VASP (53 atoms): 2,507 s on 16 vCPUs (Intel Xeon).", "single points on a molecule, up to PBE0, in VASP (53 atoms): 2,002 s on 16 vCPUs (AMD EPYC)."]}